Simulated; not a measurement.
{"fragment": "AlCl2F", "formula": "AlCl2F", "face": "D0₂₃-ZrAl₃(110)", "about": "Part of a network of reactions for the thermal atomic layer deposition of ZrAl3 on itself. The slab was cut from the crystal at rev-vdW-DF2's lattice (a = 4.007, c = 17.296 Å), and is 8.6 Å thick, with its lowest 57% of atoms held and Al outermost. In rev-vdW-DF2 it had the lowest surface energy of 26 endings of 5 low-index faces that aren't polar, each in its smallest cell, at chemical potentials midway between those of the film's equilibria with its two neighbouring solids. In rev-vdW-DF2's tests of this slab with Cl, CO and an adatom, a finer k-mesh than the energies' moved an energy of adsorption by up to 0.03 eV (1.9%), a wider cell (where the site was the same) by 0.01 eV (0.7%), and more held layers by 0.05 eV (3.6%), where the percentages are of those energies' mean size. The film is taken to be this form of the crystal, though it may grow in another, or be amorphous.", "method": "Plane-wave PAW DFT. rev-vdW-DF2 made the structures and vibrations, from starts that learned potentials proposed, and r²SCAN+rVV10, optB88-vdW and RPBE are single points on those structures. optB88-vdW is close kin to rev-vdW-DF2, so their agreement shows little, and RPBE has no dispersion, so it binds large fragments too weakly. A star marks what is adsorbed. Each fragment is alone in its cell on a clean face, where a film that grows is crowded and rough. Energies are electronic, with no zero-point energy unless they say so. The slab is Al66Zr18, with its lowest 48 atoms held, in a cell of 1.47 nm² by 25 Å, with a dipole correction. Its k-mesh is 2×2 shifted for structures and 3×3 shifted for energies, which are extrapolated from a Gaussian smearing of 0.2 eV. Each energy had a search for lower electronic states. rev-vdW-DF2's also tested for a magnet, and the other methods have spin only where it found one. Free molecules and solids were relaxed in rev-vdW-DF2 too, in cells and meshes of their own, and each method has one cutoff for them and the slab. Atoms count as bonded within 1.22 times the sum of their covalent radii plus 0.1 Å, and hollows of different stacking aren't told apart. Wavenumbers are with the slab held still, so by the reduced mass the stretch of a bond to one of its atoms is too low, by up to about half where that atom is much the lighter.", "search": "The learned potential PET-MAD relaxed 112 starts, which were made by docking it at random sites. It then tried 64 changes to the lowest. Another learned potential relaxed 144 more starts. DFT relaxed 5 of the proposed structures.", "known_errors": ["Against 9 binding energies of H, O and small molecules on Ru, Rh and Ir, derived from measurements, the mean absolute error was 0.33 eV (29% of the mean size) in rev-vdW-DF2, 0.49 (43%) in r²SCAN+rVV10, 0.33 (29%) in optB88-vdW and 0.29 (25%) in RPBE. In rev-vdW-DF2, all of them were too strong. RPBE's error is mostly that of NH₃ and two alkanes, which it binds too weakly or not at all. In rev-vdW-DF2, 7 differences between them of over 0.2 eV (0.61 on average) were 25% off, and 100% had the right sign. So rev-vdW-DF2 missed our pass mark (0.2 eV and 25%, with differences under 50% off and 85% right in sign). Trends between faces are barely tested. No measured case had a halogen, a precursor or a large ligand, or was on Mo or a compound.", "In all 26 whole reactions that were checked against tabulated enthalpies (of metal halides, carbonyls and RuO₄), all four methods put the way from the gaseous precursor to the film too far uphill, by a mean 1.6 to 1.9 eV a molecule (47% to 57% of the mean size). Their spread doesn't show this error, and how it's shared among the steps is unknown.", "A random 75 early fragments were searched again, about three times as hard and from another seed. In rev-vdW-DF2 that found a state over 0.1 eV lower (3% of a mean formation energy) in 6 of them, by at most 0.8 eV. The larger ones among them had had about 50 to 65 starts on PET-MAD, where later ones have 112."], "first_starts_that_became_something_else_on_PET-MAD": {"AlClF* + Cl*": 15, "AlF* + 2 Cl*": 3, "AlCl2* + F*": 2}, "adsorption_energy_eV": {"reaction": "AlCl2F(g) → AlCl2F*", "rev-vdW-DF2": -2.31, "r²SCAN+rVV10": -2.47, "optB88-vdW": -2.3, "RPBE": -1.55, "range": "0.92 eV, 43% of their mean size (0.17 eV without RPBE)", "signs": "agree"}, "formation_energy_eV": {"reaction": "Al(solid) + 2 HCl(g) + HF(g) → AlCl2F* + 1.5 H2(g)", "rev-vdW-DF2": -5.56, "r²SCAN+rVV10": -5.83, "optB88-vdW": -5.85, "RPBE": -4.65, "range": "1.20 eV, 22% of their mean size (0.29 eV without RPBE)", "signs": "agree"}, "desorption": {"about": "Whole, by detailed balance with an ideal gas, assuming that every collision sticks with no barrier, on 15 sites a nm². It may react sooner. The adsorbate's atoms vibrate harmonically on a rigid slab, with imaginary modes and those under 50 cm⁻¹ raised to that, which understates the entropy of what is loosely bound.", "°C": [200, 300, 400], "rev-vdW-DF2_zero_point_change_on_adsorbing_eV": 0.01, "free_energy_of_adsorption_at_10_Pa_eV": {"rev-vdW-DF2": [-1.0, -0.74, -0.48], "r²SCAN+rVV10": [-1.16, -0.9, -0.64], "optB88-vdW": [-0.99, -0.73, -0.47], "RPBE": [-0.23, 0.03, 0.29]}, "log10_rate_constant_per_s": {"rev-vdW-DF2": [-6.8, -2.7, 0.2], "r²SCAN+rVV10": [-8.5, -4.0, -1.0], "optB88-vdW": [-6.7, -2.6, 0.3], "RPBE": [1.4, 4.1, 5.9], "range": [9.9, 8.1, 6.9], "range_without_RPBE": [1.8, 1.4, 1.3]}}, "in_rev-vdW-DF2": {"bonded": "Al to 3 Al and 1 Zr; Cl to 1 Al (×2); F to 1 Al", "bonds_to_the_slab_Å": {"Al1–Al(s)": [2.77, 2.93, 2.93], "Al1–Zr(s)": [2.8], "Cl2–Al(s)": [2.56], "Cl3–Al(s)": [2.68], "F4–Al(s)": [1.89]}, "own_bonds_Å": {"Al1–Cl2": 2.26, "Al1–Cl3": 2.23, "Al1–F4": 1.84}, "bader_charge_e": -1.28, "bader_charges_e": {"Al1": 1.38, "Cl2": -0.85, "Cl3": -0.84, "F4": -0.96}, "work_function_eV": {"clean": 4.21, "with_it": 4.54}, "d_band_centre_of_the_bonded_atoms_when_clean_eV": 1.24, "largest_move_of_a_slab_atom_Å": 0.15, "wavenumbers_cm-1": "43 73 82 108 121 164 187 206 329 371 406 473", "poses_and_their_eV_above_it_on_the_structures_mesh": [["Al to 4 Al and 1 Zr; Cl to 1 Al; F to 1 Al", 0.0], ["Al to 3 Al and 1 Zr; Cl to 1 Al (×2); F to 1 Al", 0.0], ["Al to 3 Al and 1 Zr; Cl to 1 Al (×2); F to 1 Al", 0.06], ["Al to 4 Al and 1 Zr; Cl to 1 Al (×2)", 0.17], ["Al to 2 Al and 1 Zr; Cl to 1 Al (×2)", 0.24]], "structure_Å": "Al1 0.00 0.00 1.27; Cl2 -1.83 0.47 2.52; Cl3 1.91 0.46 2.33; F4 0.12 -1.81 1.59; Zr(s) -0.10 0.38 -1.50; Al(s) -2.55 0.83 0.09; Al(s) 2.52 -0.10 -0.22; Al(s) 0.45 -2.30 -0.20"}, "run_times": ["a search for a fragment's poses with the learned potential PET-MAD (88 atoms): 420 s on 16 vCPUs (Intel Xeon).", "relaxations with a learned potential, and not DFT (88 atoms): 21 s on one shared H100.", "rev-vdW-DF2 relaxation of a slab, 6 runs (84 to 88 atoms): 34 to 166 s each on 16 vCPUs (AMD EPYC, Intel Xeon).", "rev-vdW-DF2 single point on a slab, with a search for lower electronic states, 4 runs (84 to 88 atoms): 63 to 423 s each on 16 vCPUs (AMD EPYC, Intel Xeon).", "r²SCAN+rVV10 single point on a slab, with a search for lower electronic states, 2 runs (84 to 88 atoms): 99 to 211 s each on 16 vCPUs (AMD EPYC, Intel Xeon).", "optB88-vdW single point on a slab, with a search for lower electronic states, 2 runs (84 to 88 atoms): 30 to 56 s each on 16 vCPUs (AMD EPYC).", "RPBE single point on a slab, with a search for lower electronic states, 2 runs (84 to 88 atoms): 31 to 38 s each on 16 vCPUs (AMD EPYC, Intel Xeon).", "rev-vdW-DF2 force constants of an adsorbate by finite differences in the DFT code (88 atoms): 245 s on 16 vCPUs (AMD EPYC)."]}